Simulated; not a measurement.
{"series": "the step X–H + H₂S → X–SH + H₂ (X is the site's own atom), at the dangling bonds in a stack of SiO₂ on strained Si₀.₇₅Ge₀.₂₅(001)", "what_changes": "the site", "about": "These values are gathered from the members' own records, and the series may have further members that aren't given here. A pair of members is compared in the methods that have both. The methods disagree on it if two put it in opposite orders, each by more than any stated margin, and it's otherwise too close to tell if one is within that margin. Signs are counted likewise. A percentage is null where the mean size is within the margin. Agreement between methods doesn't show that they're right.", "quantities": [{"quantity": "the barrier from the start, in eV", "methods_and_checks": ["Plane-wave PAW DFT, with waves that fade out about a cutoff of 510 eV and end at 561, the one k-point (¼, ¼, ¼) and 0.01 eV of Gaussian smearing. A learned potential proposed each route, and r²SCAN and HSE06 each relaxed its ends and its elastic band, unless a member's note says otherwise. The other hybrids are single points on HSE06's path, and the other functionals on r²SCAN's. Each member has its own lowest route, so the partner atoms can differ, as well as what the series changes. A route has a start and an end. Each is this route's own local minimum, with the reactants or the products side by side, and their lowest form can lie well under it. Against 10 measured activation energies of H₂'s reaction with dangling bonds and of the H's loss, with zero-point terms, HSE06 was 0.35 eV off on average (16% of their size). That missed our marks, but beat predicting no change between like cases. The others' mean misses were: HISS 0.36 eV (17%), r²SCAN 0.39 eV (18%). At the Si and Ge of a channel, its barriers counted from H₂ in the gas were on average 0.33 eV too low (21%), and its energies to free an H atom 0.48 eV too high (18%). Some of the measured barriers count from H₂ dissolved in the oxide, which could move that first error by 0.1 eV (6%) either way. Those are all in Si, SiGe, SiC or SiO₂, and no other material's, passivant's or step's energy was checked. On SiO₂ on strained Si₀.₇₅Ge₀.₂₅(001): The disorder of so small a cell leaves a built-in field of about 0.5 V/nm in the film, in HSE06, which shifts its levels with depth. The alloy's order has two planes of pure Si and two of half Ge in turn, which a trend with depth will follow. The three planes beside interface 2 have no Ge."], "members": [{"member": "a dangling bond on Si, backed by three O, at H113, 3.6 Å into the amorphous SiO₂ from interface 2, strained Si₀.₇₅Ge₀.₂₅(001) under SiO₂", "note": "In r²SCAN another route's end, with the products placed otherwise, lies 0.07 eV under this one's, so the barrier from there is that much higher.", "HSE06": 1.78, "HISS": 2.03, "r²SCAN": 1.71, "r²SCAN+rVV10": 1.7, "RPBE": 1.56}, {"member": "a dangling bond on Si, backed by two Si and one Ge (a centre of the Pb family), at H106, 0.9 Å into the Si₀.₇₅Ge₀.₂₅ from interface 1, strained Si₀.₇₅Ge₀.₂₅(001) under SiO₂", "note": "In r²SCAN another route's start, with the reactants placed otherwise, lies 0.14 eV under this one's, so the barrier from there is that much higher. In r²SCAN another route's end, with the products placed otherwise, lies 0.78 eV under this one's, so the barrier from there is that much higher.", "HSE06": 1.23, "HISS": 1.42, "r²SCAN": 1.15, "r²SCAN+rVV10": 1.15, "RPBE": 1.05}], "agreement": {"margin": 0.05, "all methods": {"on_each_member's_sign": {"agree": 2, "disagree": 0}, "on_each_pair's_order": {"agree": 1, "disagree": 0}}, "HISS against HSE06": {"on_each_member's_sign": {"agree": 2, "disagree": 0}, "on_each_pair's_order": {"agree": 1, "disagree": 0}, "mean_difference": 0.22, "mean_absolute_difference_as_percent_of_the_mean_size": 14.6, "mean_absolute_difference_in_changes_between_members_as_percent_of_their_mean_size": 10.9}, "r²SCAN against HSE06": {"on_each_member's_sign": {"agree": 2, "disagree": 0}, "on_each_pair's_order": {"agree": 1, "disagree": 0}, "mean_difference": -0.075, "mean_absolute_difference_as_percent_of_the_mean_size": 5.0, "mean_absolute_difference_in_changes_between_members_as_percent_of_their_mean_size": 1.8}, "r²SCAN+rVV10 against HSE06": {"on_each_member's_sign": {"agree": 2, "disagree": 0}, "on_each_pair's_order": {"agree": 1, "disagree": 0}, "mean_difference": -0.08, "mean_absolute_difference_as_percent_of_the_mean_size": 5.3, "mean_absolute_difference_in_changes_between_members_as_percent_of_their_mean_size": 0.0}, "RPBE against HSE06": {"on_each_member's_sign": {"agree": 2, "disagree": 0}, "on_each_pair's_order": {"agree": 1, "disagree": 0}, "mean_difference": -0.2, "mean_absolute_difference_as_percent_of_the_mean_size": 13.3, "mean_absolute_difference_in_changes_between_members_as_percent_of_their_mean_size": 7.3}}}, {"quantity": "the reverse barrier, in eV", "methods_and_checks": ["Plane-wave PAW DFT, with waves that fade out about a cutoff of 510 eV and end at 561, the one k-point (¼, ¼, ¼) and 0.01 eV of Gaussian smearing. A learned potential proposed each route, and r²SCAN and HSE06 each relaxed its ends and its elastic band, unless a member's note says otherwise. The other hybrids are single points on HSE06's path, and the other functionals on r²SCAN's. Each member has its own lowest route, so the partner atoms can differ, as well as what the series changes. A route has a start and an end. Each is this route's own local minimum, with the reactants or the products side by side, and their lowest form can lie well under it. Against 10 measured activation energies of H₂'s reaction with dangling bonds and of the H's loss, with zero-point terms, HSE06 was 0.35 eV off on average (16% of their size). That missed our marks, but beat predicting no change between like cases. The others' mean misses were: HISS 0.36 eV (17%), r²SCAN 0.39 eV (18%). At the Si and Ge of a channel, its barriers counted from H₂ in the gas were on average 0.33 eV too low (21%), and its energies to free an H atom 0.48 eV too high (18%). Some of the measured barriers count from H₂ dissolved in the oxide, which could move that first error by 0.1 eV (6%) either way. Those are all in Si, SiGe, SiC or SiO₂, and no other material's, passivant's or step's energy was checked. On SiO₂ on strained Si₀.₇₅Ge₀.₂₅(001): The disorder of so small a cell leaves a built-in field of about 0.5 V/nm in the film, in HSE06, which shifts its levels with depth. The alloy's order has two planes of pure Si and two of half Ge in turn, which a trend with depth will follow. The three planes beside interface 2 have no Ge."], "members": [{"member": "a dangling bond on Si, backed by three O, at H113, 3.6 Å into the amorphous SiO₂ from interface 2, strained Si₀.₇₅Ge₀.₂₅(001) under SiO₂", "note": "In r²SCAN another route's end, with the products placed otherwise, lies 0.07 eV under this one's, so the barrier from there is that much higher.", "HSE06": 1.95, "HISS": 2.16, "r²SCAN": 1.96, "r²SCAN+rVV10": 1.97, "RPBE": 1.77}, {"member": "a dangling bond on Si, backed by two Si and one Ge (a centre of the Pb family), at H106, 0.9 Å into the Si₀.₇₅Ge₀.₂₅ from interface 1, strained Si₀.₇₅Ge₀.₂₅(001) under SiO₂", "note": "In r²SCAN another route's start, with the reactants placed otherwise, lies 0.14 eV under this one's, so the barrier from there is that much higher. In r²SCAN another route's end, with the products placed otherwise, lies 0.78 eV under this one's, so the barrier from there is that much higher.", "HSE06": 1.16, "HISS": 1.32, "r²SCAN": 1.05, "r²SCAN+rVV10": 1.04, "RPBE": 1.01}], "agreement": {"margin": 0.05, "all methods": {"on_each_member's_sign": {"agree": 2, "disagree": 0}, "on_each_pair's_order": {"agree": 1, "disagree": 0}}, "HISS against HSE06": {"on_each_member's_sign": {"agree": 2, "disagree": 0}, "on_each_pair's_order": {"agree": 1, "disagree": 0}, "mean_difference": 0.185, "mean_absolute_difference_as_percent_of_the_mean_size": 11.9, "mean_absolute_difference_in_changes_between_members_as_percent_of_their_mean_size": 6.3}, "r²SCAN against HSE06": {"on_each_member's_sign": {"agree": 2, "disagree": 0}, "on_each_pair's_order": {"agree": 1, "disagree": 0}, "mean_difference": -0.05, "mean_absolute_difference_as_percent_of_the_mean_size": 3.9, "mean_absolute_difference_in_changes_between_members_as_percent_of_their_mean_size": 15.2}, "r²SCAN+rVV10 against HSE06": {"on_each_member's_sign": {"agree": 2, "disagree": 0}, "on_each_pair's_order": {"agree": 1, "disagree": 0}, "mean_difference": -0.05, "mean_absolute_difference_as_percent_of_the_mean_size": 4.5, "mean_absolute_difference_in_changes_between_members_as_percent_of_their_mean_size": 17.7}, "RPBE against HSE06": {"on_each_member's_sign": {"agree": 2, "disagree": 0}, "on_each_pair's_order": {"agree": 1, "disagree": 0}, "mean_difference": -0.165, "mean_absolute_difference_as_percent_of_the_mean_size": 10.6, "mean_absolute_difference_in_changes_between_members_as_percent_of_their_mean_size": 3.8}}}, {"quantity": "the reaction energy, in eV", "methods_and_checks": ["Plane-wave PAW DFT, with waves that fade out about a cutoff of 510 eV and end at 561, the one k-point (¼, ¼, ¼) and 0.01 eV of Gaussian smearing. A learned potential proposed each route, and r²SCAN and HSE06 each relaxed its ends and its elastic band, unless a member's note says otherwise. The other hybrids are single points on HSE06's path, and the other functionals on r²SCAN's. Each member has its own lowest route, so the partner atoms can differ, as well as what the series changes. A route has a start and an end. Each is this route's own local minimum, with the reactants or the products side by side, and their lowest form can lie well under it. Against 10 measured activation energies of H₂'s reaction with dangling bonds and of the H's loss, with zero-point terms, HSE06 was 0.35 eV off on average (16% of their size). That missed our marks, but beat predicting no change between like cases. The others' mean misses were: HISS 0.36 eV (17%), r²SCAN 0.39 eV (18%). At the Si and Ge of a channel, its barriers counted from H₂ in the gas were on average 0.33 eV too low (21%), and its energies to free an H atom 0.48 eV too high (18%). Some of the measured barriers count from H₂ dissolved in the oxide, which could move that first error by 0.1 eV (6%) either way. Those are all in Si, SiGe, SiC or SiO₂, and no other material's, passivant's or step's energy was checked. On SiO₂ on strained Si₀.₇₅Ge₀.₂₅(001): The disorder of so small a cell leaves a built-in field of about 0.5 V/nm in the film, in HSE06, which shifts its levels with depth. The alloy's order has two planes of pure Si and two of half Ge in turn, which a trend with depth will follow. The three planes beside interface 2 have no Ge."], "members": [{"member": "a dangling bond on Si, backed by three O, at H113, 3.6 Å into the amorphous SiO₂ from interface 2, strained Si₀.₇₅Ge₀.₂₅(001) under SiO₂", "note": "In r²SCAN another route's end, with the products placed otherwise, lies 0.07 eV under this one's, so the barrier from there is that much higher.", "HSE06": -0.17, "HISS": -0.13, "r²SCAN": -0.25, "r²SCAN+rVV10": -0.27, "RPBE": -0.22}, {"member": "a dangling bond on Si, backed by two Si and one Ge (a centre of the Pb family), at H106, 0.9 Å into the Si₀.₇₅Ge₀.₂₅ from interface 1, strained Si₀.₇₅Ge₀.₂₅(001) under SiO₂", "note": "In r²SCAN another route's start, with the reactants placed otherwise, lies 0.14 eV under this one's, so the barrier from there is that much higher. In r²SCAN another route's end, with the products placed otherwise, lies 0.78 eV under this one's, so the barrier from there is that much higher.", "HSE06": 0.07, "HISS": 0.1, "r²SCAN": 0.1, "r²SCAN+rVV10": 0.1, "RPBE": 0.04}], "agreement": {"margin": 0.05, "all methods": {"on_each_member's_sign": {"agree": 1, "disagree": 0, "too_close_to_tell": 1}, "on_each_pair's_order": {"agree": 1, "disagree": 0}}, "HISS against HSE06": {"on_each_member's_sign": {"agree": 2, "disagree": 0}, "on_each_pair's_order": {"agree": 1, "disagree": 0}, "mean_difference": 0.035, "mean_absolute_difference_as_percent_of_the_mean_size": 29.2, "mean_absolute_difference_in_changes_between_members_as_percent_of_their_mean_size": 4.2}, "r²SCAN against HSE06": {"on_each_member's_sign": {"agree": 2, "disagree": 0}, "on_each_pair's_order": {"agree": 1, "disagree": 0}, "mean_difference": -0.025, "mean_absolute_difference_as_percent_of_the_mean_size": 45.8, "mean_absolute_difference_in_changes_between_members_as_percent_of_their_mean_size": 45.8}, "r²SCAN+rVV10 against HSE06": {"on_each_member's_sign": {"agree": 2, "disagree": 0}, "on_each_pair's_order": {"agree": 1, "disagree": 0}, "mean_difference": -0.035, "mean_absolute_difference_as_percent_of_the_mean_size": 54.2, "mean_absolute_difference_in_changes_between_members_as_percent_of_their_mean_size": 54.2}, "RPBE against HSE06": {"on_each_member's_sign": {"agree": 1, "disagree": 0, "too_close_to_tell": 1}, "on_each_pair's_order": {"agree": 1, "disagree": 0}, "mean_difference": -0.04, "mean_absolute_difference_as_percent_of_the_mean_size": 33.3, "mean_absolute_difference_in_changes_between_members_as_percent_of_their_mean_size": 8.3}}}, {"quantity": "the top's height over the separated reactants, with the site neutral, any molecule in the gas and any carrier at the band edge of Si₀.₇₅Ge₀.₂₅, in eV", "methods_and_checks": ["Plane-wave PAW DFT, with waves that fade out about a cutoff of 510 eV and end at 561, the one k-point (¼, ¼, ¼) and 0.01 eV of Gaussian smearing. A learned potential proposed each route, and r²SCAN and HSE06 each relaxed its ends and its elastic band, unless a member's note says otherwise. The other hybrids are single points on HSE06's path, and the other functionals on r²SCAN's. Each member has its own lowest route, so the partner atoms can differ, as well as what the series changes. A route has a start and an end. Each is this route's own local minimum, with the reactants or the products side by side, and their lowest form can lie well under it. Against 10 measured activation energies of H₂'s reaction with dangling bonds and of the H's loss, with zero-point terms, HSE06 was 0.35 eV off on average (16% of their size). That missed our marks, but beat predicting no change between like cases. The others' mean misses were: HISS 0.36 eV (17%), r²SCAN 0.39 eV (18%). At the Si and Ge of a channel, its barriers counted from H₂ in the gas were on average 0.33 eV too low (21%), and its energies to free an H atom 0.48 eV too high (18%). Some of the measured barriers count from H₂ dissolved in the oxide, which could move that first error by 0.1 eV (6%) either way. Those are all in Si, SiGe, SiC or SiO₂, and no other material's, passivant's or step's energy was checked. On SiO₂ on strained Si₀.₇₅Ge₀.₂₅(001): The disorder of so small a cell leaves a built-in field of about 0.5 V/nm in the film, in HSE06, which shifts its levels with depth. The alloy's order has two planes of pure Si and two of half Ge in turn, which a trend with depth will follow. The three planes beside interface 2 have no Ge."], "members": [{"member": "a dangling bond on Si, backed by three O, at H113, 3.6 Å into the amorphous SiO₂ from interface 2, strained Si₀.₇₅Ge₀.₂₅(001) under SiO₂", "note": "In r²SCAN another route's end, with the products placed otherwise, lies 0.07 eV under this one's, so the barrier from there is that much higher.", "HSE06": 2.08, "HISS": 2.27, "r²SCAN": 1.78, "r²SCAN+rVV10": 1.47, "RPBE": 2.27}, {"member": "a dangling bond on Si, backed by two Si and one Ge (a centre of the Pb family), at H106, 0.9 Å into the Si₀.₇₅Ge₀.₂₅ from interface 1, strained Si₀.₇₅Ge₀.₂₅(001) under SiO₂", "note": "In r²SCAN another route's start, with the reactants placed otherwise, lies 0.14 eV under this one's, so the barrier from there is that much higher. In r²SCAN another route's end, with the products placed otherwise, lies 0.78 eV under this one's, so the barrier from there is that much higher.", "HSE06": 2.27, "HISS": 2.38, "r²SCAN": 1.92, "r²SCAN+rVV10": 1.57, "RPBE": 2.71}], "agreement": {"margin": 0.05, "all methods": {"on_each_member's_sign": {"agree": 2, "disagree": 0}, "on_each_pair's_order": {"agree": 1, "disagree": 0}}, "HISS against HSE06": {"on_each_member's_sign": {"agree": 2, "disagree": 0}, "on_each_pair's_order": {"agree": 1, "disagree": 0}, "mean_difference": 0.15, "mean_absolute_difference_as_percent_of_the_mean_size": 6.9, "mean_absolute_difference_in_changes_between_members_as_percent_of_their_mean_size": 42.1}, "r²SCAN against HSE06": {"on_each_member's_sign": {"agree": 2, "disagree": 0}, "on_each_pair's_order": {"agree": 1, "disagree": 0}, "mean_difference": -0.325, "mean_absolute_difference_as_percent_of_the_mean_size": 14.9, "mean_absolute_difference_in_changes_between_members_as_percent_of_their_mean_size": 26.3}, "r²SCAN+rVV10 against HSE06": {"on_each_member's_sign": {"agree": 2, "disagree": 0}, "on_each_pair's_order": {"agree": 1, "disagree": 0}, "mean_difference": -0.655, "mean_absolute_difference_as_percent_of_the_mean_size": 30.1, "mean_absolute_difference_in_changes_between_members_as_percent_of_their_mean_size": 47.4}, "RPBE against HSE06": {"on_each_member's_sign": {"agree": 2, "disagree": 0}, "on_each_pair's_order": {"agree": 1, "disagree": 0}, "mean_difference": 0.315, "mean_absolute_difference_as_percent_of_the_mean_size": 14.5, "mean_absolute_difference_in_changes_between_members_as_percent_of_their_mean_size": 131.6}}}]}